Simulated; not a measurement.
{"formula": "W4O4(PO4)5", "space_group": "Cc", "property": "refractive index and optical absorption", "method": {"name": "r²SCAN+U by independent particles, moved to HSE06's gap, without excitons, local fields, phonons or spin–orbit coupling", "program": "dft", "known_error": "We have no test on magnets, and in our tests on 54 other crystals with direct gaps over 1.2 eV, it missed the refractive index measured below the gap by 3% on average."}, "notes": ["In a magnet one shift for all transitions is crude, and those within an ion's own shell, which colour many such crystals, are missing. If p, d or f levels of W form a band edge, spin–orbit coupling mixes them, which can brighten a weak or forbidden transition, though not one that parity forbids, and can shrink the spread between polarisations.", "Spin–orbit coupling, which is left out, may change the gap and this spectrum.", "The onsets share the error of HSE06's gap. In our one test on a magnet of a 4d or 5d metal HSE06's gap was about 2 eV wider than the measured one, and in 44 magnetic insulators of 3d metals it missed by 0.7 eV on average.", "Coordinates of k are in the reciprocal axes of the conventional cell.", "The remaining notes are on the crystal's structure and ground state.", "The gap in r²SCAN+U may be too narrow, but a U on Mo or W can also open a gap in a crystal that is really a metal.", "The magnetic orders were compared without spin–orbit coupling, which is strong on W, and can change which is lowest.", "r²SCAN+U can choose the wrong magnetic order, or give one to a crystal that really has none.", "A U can give moments to a compound with one d electron that really has none, as it does the metal SrVO₃, and VO₂, whose ions really pair."], "caution": "Some of these results are doubtful; see the notes after them.", "values": {"refractive_index_at_long_wavelengths": 1.89, "electronic_permittivity": 3.57, "refractive_index_at_589_nm": 1.95, "refractive_index_at_589_nm_by_polarisation": {"along b": 1.92, "at 7° from a": 1.93, "nearly perpendicular to the ab plane": 1.99}, "birefringence_at_long_wavelengths": 0.06, "birefringence_at_589_nm": 0.072, "abbe_number": null, "onset_of_direct_absorption_at_1_per_μm_eV": 1.3, "onset_above_band_gap_eV": 0.02, "onset_of_direct_absorption_at_10_per_μm_eV": 3.84, "direct_absorption_at_589_nm_per_μm": 0, "efficiency_of_an_ideal_solar_cell_0.5_μm_thick_by_direct_absorption_percent": 9.5}, "structure": {"cell": {"a": 17.459, "b": 8.35, "c": 14.994, "beta": 119.39}, "sites": [["W", "4a", 0, 0.1855, 0], ["W", "4a", 0.0592, 0.3046, 0.3285], ["W", "4a", 0.2608, 0.3058, 0.8047], ["W", "4a", 0.3165, 0.1918, 0.1305], ["P", "4a", 0.1454, 0.3261, 0.9175], ["P", "4a", 0.1588, 0.0996, 0.5657], ["P", "4a", 0.172, 0.3288, 0.215], ["P", "4a", 0.4054, 0.0079, 0.8548], ["P", "4a", 0.4128, 0.4881, 0.7743], ["O", "4a", -0.0018, 0.0959, 0.2938], ["O", "4a", 0.067, 0.2504, 0.9159], ["O", "4a", 0.0785, 0.0055, 0.0457], ["O", "4a", 0.0912, 0.31, 0.1065], ["O", "4a", 0.1286, 0.4927, 0.3924], ["O", "4a", 0.1358, 0.1963, 0.4706], ["O", "4a", 0.1475, 0.2443, 0.2914], ["O", "4a", 0.169, 0.2405, 0.8448], ["O", "4a", 0.1809, 0.4937, 0.7369], ["O", "4a", 0.1839, 0.1977, 0.6597], ["O", "4a", 0.2258, 0.3241, 0.0282], ["O", "4a", 0.2349, 0.0159, 0.0837], ["O", "4a", 0.2518, 0.2513, 0.2209], ["O", "4a", 0.323, 0.0878, 0.8405], ["O", "4a", 0.3278, 0.3889, 0.9197], ["O", "4a", 0.3396, 0.3673, 0.7427], ["O", "4a", 0.3688, 0.1361, 0.0668], ["O", "4a", 0.3903, 0.0775, 0.2562], ["O", "4a", 0.3885, 0.3828, 0.1916], ["O", "4a", 0.4286, 0.4262, 0.3728], ["O", "4a", 0.4339, 0.1196, 0.4394], ["O", "4a", 0.4444, 0.3651, 0.5611], ["O", "4a", 0.4819, 0.1268, 0.8848], ["O", "4a", 0.492, 0.1129, 0.7133]], "relaxed_in": "r²SCAN+U (U = 3 eV on W)", "starting_structure": "a calculated one from the Materials Project"}, "ground_state": {"method": "r²SCAN+U", "program": "dft", "energy_above_hull_meV_per_atom": 7, "magnetic_order": "ferromagnetic", "kind_of_order_is_decided_in_this_method": false}, "notes_on_the_results": {"notes": ["Every transition is moved down by 0.25 eV, which makes the least direct gap 1.29 eV, as in HSE06. That is also its band gap.", "The transition across r²SCAN+U's least direct gap, at the zone-boundary point k = (0.5, 0.5, 0), is weak: its Kane energy 2|p|²/m is 0.02 eV, as a mean over polarisations. The first transition at that point whose mean Kane energy is 1 eV or more lies 2.77 eV higher.", "Some polarisation reaches 1 per μm at 1.29 eV, but from 1.57 to 2.27 eV none does, and only at 3.25 eV do they all. The first polarisation lies at 4° from a and the last along b, 90° apart. In between, the strongest absorption falls back to 0.00 per μm, at 1.89 eV.", "Up to 8 eV, the mean ε₂, smoothed by 0.1 eV, has peaks of 2.3 at 4.2 eV and 3.8 at 5.4 eV.", "The mean index rises by 0.0626 from 656 to 486 nm, for an Abbe number of 15.1, which doesn't count, since the crystal absorbs at or near those wavelengths.", "Sunlight (AM1.5G) offers 36.2 mA/cm² above the band gap of 1.29 eV, of which a film 500 nm thick on a mirror, with no reflection at its front, absorbs 10.7. With only the radiative loss of a perfect absorber with that gap, a film's efficiency would be 9.5%.", "A weaker band lies below the main absorption, and the onset at 1 per μm may be either's.", "HSE06 can hold up moments and open a false gap in a compound of a 4d or 5d metal that is really a metal, as many ruthenates and molybdates are.", "The remaining notes are on the crystal's structure and ground state.", "The magnetic order is undecided, since the lowest states are too close to rank with confidence. The spins lie 8.2 Å or more apart and hardly couple, so they would be paramagnetic at all but the lowest temperatures."]}, "run_times": {"this_property": ["HSE06 single point with band energies, 2 runs (66 atoms, 4 k-points, bands at 4 k-points, spin-polarised): 93 s to 1.9 min each on 32 vCPUs (AMD EPYC).", "PBEsol+U single point, 2 runs (66 atoms, 3 k-points, spin-polarised): 26 s each on 4 vCPUs (AMD EPYC).", "PBEsol+U search for the lowest filling of the orbitals (66 atoms, 3 k-points, spin-polarised, light settings): 6.7 min on 4 vCPUs (AMD EPYC).", "r²SCAN+U single point with independent-particle optics (66 atoms, 48 k-points, 24-point k-mesh for the optics, 466 bands, k·p interpolation between the k-points, spin-polarised): 5.5 min on 16 vCPUs (AMD EPYC).", "r²SCAN+U single point with independent-particle optics (66 atoms, 48 k-points, 1 k-point for the optics, 134 empty bands, spin-polarised): 7.0 min on 16 vCPUs (AMD EPYC).", "Together these used 5.7 vCPU-hours."]}}